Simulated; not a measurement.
{"material": "amorphous SiO₂/largely crystalline HfO₂ with an oxide layer of 50% Ce and 50% Nb", "family": "dipole layers between amorphous silica and largely crystalline hafnia", "design": {"dopant": "Nb", "codopant": "Ce", "share": 50}, "added_cations_1e14_per_cm2": {"Ce": 3.63, "Nb": 3.63}, "method": "Learned potentials made this structure. NEP89 quenched the two films, and PET-MAD relaxed them, and then, with every mass set to 25 u, melted the middle of the stack at 5000 K, held it at 3200 K for 4.5 ps, cooled it to 1400 K in 9 ps and then to 100 K, and relaxed it. r²SCAN at 500 eV (PAW, Γ point, dipole correction) then relaxed it for up to 12 steps, towards 0.12 eV/Å. Atoms tagged 0 stayed where the potentials put them, and those tagged 2 moved as one body. The undoped stacks' and crystalline oxides' values were calculated beforehand in the DFT code, with the same PAW files. A threshold shift is the vacuum step of a blank, which is the same stack with a layer of HfO₂, less this stack's.", "check_against_measurements": "This method missed its check: for six elements, differences between mean shifts were 0.32 V off, where 0.25 was allowed and predicting no change gives 0.44. That supports a large change's direction, and not its size. The other quantities are unchecked. No measured shift was compared for Ce. No measured shift was compared for Nb.", "limits": "There is no silicon channel, gate metal or fixed charge, and the layer was put at the interface by hand. The potentials have no explicit long-range electrostatics. PET-MAD's energies favour large dipoles more than r²SCAN's do, so it probably exaggerates differences between layers. The slab's free faces can set its gap. The melt's height is fixed by an assumed volume for each oxide, which the added thickness mostly repeats.", "note": "This is one small glass. Its step scatters from glass to glass by 0.6 to 1.2 V, depending on the layer, so only the mean of many is a prediction. A state's shares are as the DFT code divides it among the atoms, and another division would give other shares.", "zero_of_the_shifts": "The blank only adds HfO₂ to HfO₂, which should shift nothing, yet its vacuum step lies 0.26 ± 0.05 V from that of the stack with no layer, for an unknown cause. So the zero of these shifts is unsure by about that much, and those from the blank were mostly more negative than the measured ones.", "threshold_shift_of_all_cells_V": {"mean": -0.477, "standard_error": 0.052, "cells": 123, "mean_from_the_stack_with_no_layer": -0.204}, "r2SCAN": {"vacuum_step_hafnia_less_silica_eV": -0.409, "slab_gap_eV": 0.902, "highest_filled_state_shares": {"O": 0.96, "Si": 0.0, "Hf": 0.04, "Ce": 0.0, "Nb": 0.0}, "lowest_empty_state_shares": {"O": 0.03, "Si": 0.0, "Hf": 0.0, "Ce": 0.97, "Nb": 0.0}, "threshold_shift_V": -1.184, "largest_force_left_eV_per_angstrom": 0.092, "dopants": {"Ce": {"effective_coordination_number": 5.05, "oxygen_bond_angstrom": 2.233, "share_of_its_oxygens_on_Si": 0.27, "share_of_its_oxygens_on_Hf": 0.55}, "Nb": {"effective_coordination_number": 4.94, "oxygen_bond_angstrom": 1.948, "share_of_its_oxygens_on_Si": 0.23, "share_of_its_oxygens_on_Hf": 0.55}}, "Si_O_Si_bridges": 43, "oxygens_on_one_Si": 10, "O_O_bonds": 0}, "structure_from_the_learned_potentials": {"cell_angstrom": [10.5, 10.5, 30.0], "elements": "O O O Si O O Si O O Si Si Si O O Si Si O Si O Si O Si Si Si O O Si O Si O O O Si Si O O Si O O Si O O Si O O O O O O O O O O Si O Si Si O O Si O O O O O O O O Si O O O O O O O Hf Hf Hf Hf Hf Hf O Hf O Hf O O O O Hf O Hf O O O Hf O O Hf O O O O O O Hf Hf O O O O Hf Hf O O O O O O O O O O Hf O O O O O Hf Hf Hf Hf O Hf O Hf O O O O O Hf O O Ce Nb O Ce Nb O O Nb O O O Nb O O O O O O Ce O O O O Ce", "tags": "10010000100000111011110111110010001010000100001011110011000110000111010121122221211111121222112222112211111121212121211121222121221122221212122111111111111111111111111111", "positions_angstrom": [[1.5, 10.273, 13.056], [1.394, 6.51, 7.604], [8.62, 4.161, 5.347], [0.631, 6.638, 11.083], [8.257, 10.079, 8.886], [5.277, 7.773, 5.818], [3.845, 8.242, 6.386], [9.301, 0.424, 6.785], [4.834, 8.325, 10.378], [4.896, 7.31, 9.097], [1.675, 0.043, 8.972], [8.517, 4.153, 8.475], [9.757, 8.275, 7.518], [2.667, 0.768, 7.935], [8.49, 10.091, 10.513], [7.138, 2.404, 11.163], [3.843, 6.536, 12.301], [6.628, 7.547, 6.672], [4.371, 5.873, 9.739], [0.972, 9.701, 11.637], [4.132, 2.011, 10.109], [7.498, 7.838, 12.393], [4.367, 3.67, 6.389], [4.596, 6.438, 15.428], [10.014, 10.1, 11.096], [9.983, 5.72, 11.805], [8.497, 5.171, 11.398], [1.195, 4.191, 15.784], [2.022, 5.938, 6.221], [6.277, 7.185, 8.239], [7.867, 8.725, 11.082], [3.202, 4.806, 6.255], [3.911, 0.792, 6.924], [8.727, 9.536, 7.436], [6.548, 2.715, 9.678], [3.847, 7.892, 7.99], [2.617, 0.788, 13.728], [3.892, 2.138, 5.966], [4.679, 3.568, 7.979], [0.535, 7.675, 8.324], [0.061, 2.708, 6.515], [8.04, 3.621, 11.873], [7.195, 4.681, 6.017], [7.486, 8.92, 6.604], [1.434, 8.998, 8.568], [0.747, 5.16, 5.504], [0.466, 7.456, 14.747], [3.81, 9.864, 6.144], [10.448, 7.1, 9.701], [7.839, 0.958, 11.136], [8.555, 7.985, 13.582], [5.823, 2.43, 12.143], [7.202, 4.192, 7.555], [10.064, 4.243, 6.166], [7.413, 6.25, 11.932], [3.503, 5.534, 11.086], [5.148, 2.332, 8.907], [7.341, 6.294, 5.956], [0.371, 0.977, 8.771], [4.239, 2.503, 11.648], [2.023, 10.372, 10.557], [2.702, 7.331, 5.632], [9.688, 4.899, 7.618], [8.979, 2.593, 8.591], [5.714, 4.137, 5.539], [1.908, 5.701, 10.803], [3.759, 4.037, 11.653], [8.37, 4.998, 9.811], [9.943, 1.676, 7.64], [4.071, 7.877, 14.838], [5.21, 1.019, 7.92], [1.146, 8.061, 11.762], [9.946, 0.836, 24.653], [6.67, 9.576, 20.969], [8.884, 2.1, 20.185], [1.197, 3.229, 22.637], [2.949, 4.646, 23.119], [1.197, 1.984, 24.225], [8.203, 7.228, 24.228], [1.674, 2.649, 20.603], [6.449, 4.648, 23.118], [7.828, 0.487, 19.895], [7.722, 6.258, 19.919], [8.318, 3.961, 20.292], [2.625, 4.566, 21.003], [3.644, 6.786, 18.604], [6.467, 4.239, 21.092], [8.208, 8.478, 22.646], [8.036, 9.027, 18.873], [1.198, 5.757, 22.838], [9.95, 9.893, 23.131], [1.2, 8.478, 22.645], [1.07, 9.229, 20.331], [6.803, 3.33, 18.762], [9.953, 8.525, 24.608], [2.948, 8.527, 24.601], [8.198, 1.982, 24.223], [2.946, 3.279, 24.594], [9.934, 2.495, 16.974], [7.723, 9.344, 16.928], [9.947, 3.278, 24.599], [4.698, 0.508, 22.835], [10.271, 7.428, 20.46], [3.473, 2.13, 20.122], [7.788, 0.827, 17.837], [3.451, 5.349, 15.699], [5.117, 3.29, 19.966], [0.806, 8.321, 16.581], [4.7, 5.761, 22.83], [8.763, 5.269, 14.514], [6.446, 3.278, 24.589], [2.404, 7.522, 20.155], [2.946, 9.895, 23.128], [8.349, 8.015, 20.608], [2.953, 6.084, 24.647], [3.142, 2.537, 17.084], [8.2, 0.505, 22.839], [10.121, 4.641, 20.988], [3.735, 10.349, 18.041], [2.959, 9.916, 20.998], [2.948, 0.838, 24.65], [9.62, 9.831, 20.953], [1.196, 0.506, 22.84], [4.696, 3.235, 22.635], [6.448, 9.896, 23.127], [5.776, 5.822, 14.514], [6.45, 6.085, 24.646], [8.921, 4.423, 18.302], [8.204, 3.229, 22.637], [8.201, 5.758, 22.835], [0.318, 4.608, 17.465], [4.614, 10.032, 19.913], [4.697, 1.984, 24.219], [4.701, 7.231, 24.225], [9.949, 6.083, 24.651], [9.95, 4.644, 23.123], [0.742, 9.304, 18.391], [1.2, 7.23, 24.23], [7.709, 7.352, 16.437], [6.451, 8.527, 24.599], [1.104, 0.827, 19.86], [4.699, 8.483, 22.643], [6.446, 0.838, 24.648], [1.206, 5.949, 20.465], [7.609, 2.18, 15.417], [4.64, 3.22, 14.588], [4.155, 8.565, 12.478], [2.951, 3.464, 15.542], [6.116, 8.445, 12.948], [1.449, 1.072, 17.725], [8.096, 2.66, 17.149], [9.505, 9.25, 16.146], [1.895, 10.12, 16.127], [3.887, 9.45, 16.247], [7.04, 4.312, 16.463], [1.69, 5.725, 18.533], [1.08, 3.248, 18.857], [9.199, 6.922, 15.082], [5.912, 1.212, 19.927], [5.098, 6.758, 16.967], [10.204, 6.543, 16.94], [4.703, 5.063, 18.995], [3.767, 10.35, 14.423], [2.83, 7.951, 17.083], [6.652, 3.894, 14.356], [4.899, 8.177, 19.274], [2.03, 1.998, 14.569], [3.4, 1.43, 12.454], [5.747, 9.625, 16.371], [6.849, 5.794, 17.97]]}, "structure_after_r2SCAN": {"cell_angstrom": [10.5, 10.5, 30.0], "elements": "O O O Si O O Si O O Si Si Si O O Si Si O Si O Si O Si Si Si O O Si O Si O O O Si Si O O Si O O Si O O Si O O O O O O O O O O Si O Si Si O O Si O O O O O O O O Si O O O O O O O Hf Hf Hf Hf Hf Hf O Hf O Hf O O O O Hf O Hf O O O Hf O O Hf O O O O O O Hf Hf O O O O Hf Hf O O O O O O O O O O Hf O O O O O Hf Hf Hf Hf O Hf O Hf O O O O O Hf O O Ce Nb O Ce Nb O O Nb O O O Nb O O O O O O Ce O O O O Ce", "tags": "10010000100000111011110111110010001010000100001011110011000110000111010121122221211111121222112222112211111121212121211121222121221122221212122111111111111111111111111111", "positions_angstrom": [[1.471, 10.22, 13.03], [1.394, 6.51, 7.604], [8.62, 4.161, 5.347], [0.61, 6.596, 11.068], [8.257, 10.079, 8.886], [5.277, 7.773, 5.818], [3.845, 8.242, 6.386], [9.301, 0.424, 6.785], [4.823, 8.312, 10.378], [4.896, 7.31, 9.097], [1.675, 0.043, 8.972], [8.517, 4.153, 8.475], [9.757, 8.275, 7.518], [2.667, 0.768, 7.935], [8.464, 10.073, 10.509], [7.12, 2.384, 11.161], [3.77, 6.522, 12.264], [6.628, 7.547, 6.672], [4.347, 5.87, 9.717], [0.949, 9.655, 11.609], [4.126, 1.988, 10.098], [7.415, 7.822, 12.36], [4.367, 3.67, 6.389], [4.433, 6.409, 15.352], [9.992, 10.039, 11.073], [9.94, 5.714, 11.798], [8.454, 5.164, 11.397], [1.016, 4.108, 15.756], [2.022, 5.938, 6.221], [6.277, 7.185, 8.239], [7.805, 8.721, 11.065], [3.202, 4.806, 6.255], [3.911, 0.792, 6.924], [8.727, 9.536, 7.436], [6.545, 2.705, 9.677], [3.847, 7.892, 7.99], [2.547, 0.776, 13.702], [3.892, 2.138, 5.966], [4.679, 3.568, 7.979], [0.535, 7.675, 8.324], [0.061, 2.708, 6.515], [7.993, 3.616, 11.864], [7.195, 4.681, 6.017], [7.486, 8.92, 6.604], [1.434, 8.998, 8.568], [0.747, 5.16, 5.504], [0.319, 7.381, 14.693], [3.81, 9.864, 6.144], [10.44, 7.084, 9.688], [7.84, 0.95, 11.14], [8.456, 7.946, 13.559], [5.795, 2.374, 12.133], [7.202, 4.192, 7.555], [10.064, 4.243, 6.166], [7.342, 6.24, 11.876], [3.472, 5.512, 11.052], [5.148, 2.332, 8.907], [7.341, 6.294, 5.956], [0.371, 0.977, 8.771], [4.21, 2.477, 11.642], [2.009, 10.352, 10.555], [2.702, 7.331, 5.632], [9.688, 4.899, 7.618], [8.979, 2.593, 8.591], [5.714, 4.137, 5.539], [1.871, 5.638, 10.771], [3.766, 4.02, 11.62], [8.358, 4.99, 9.808], [9.943, 1.676, 7.64], [3.92, 7.858, 14.767], [5.21, 1.019, 7.92], [1.156, 8.02, 11.732], [9.721, 0.732, 24.585], [6.439, 9.494, 20.896], [8.667, 2.028, 20.055], [0.972, 3.125, 22.569], [2.724, 4.542, 23.051], [0.972, 1.88, 24.157], [7.977, 7.124, 24.16], [1.465, 2.584, 20.543], [6.224, 4.543, 23.05], [7.63, 0.397, 19.835], [7.534, 6.154, 19.834], [8.1, 3.889, 20.229], [2.412, 4.479, 20.936], [3.427, 6.721, 18.561], [6.245, 4.156, 21.017], [7.983, 8.374, 22.578], [7.821, 8.925, 18.805], [0.973, 5.653, 22.77], [9.724, 9.788, 23.063], [0.975, 8.374, 22.577], [0.848, 9.169, 20.259], [6.596, 3.288, 18.684], [9.728, 8.42, 24.54], [2.723, 8.422, 24.533], [7.973, 1.877, 24.155], [2.721, 3.175, 24.526], [9.755, 2.379, 16.924], [7.565, 9.262, 16.866], [9.722, 3.173, 24.531], [4.472, 0.404, 22.766], [10.048, 7.357, 20.402], [3.258, 2.036, 20.059], [7.588, 0.743, 17.78], [3.248, 5.344, 15.565], [4.906, 3.214, 19.894], [0.653, 8.287, 16.503], [4.475, 5.657, 22.762], [8.618, 5.198, 14.443], [6.221, 3.174, 24.521], [2.182, 7.458, 20.096], [2.721, 9.79, 23.059], [8.128, 7.919, 20.545], [2.728, 5.98, 24.579], [3.013, 2.518, 17.001], [7.975, 0.4, 22.771], [9.924, 4.539, 20.902], [3.55, 10.334, 17.984], [2.732, 9.836, 20.927], [2.723, 0.734, 24.582], [9.381, 9.757, 20.873], [0.971, 0.402, 22.772], [4.47, 3.13, 22.567], [6.222, 9.791, 23.059], [5.638, 5.797, 14.472], [6.225, 5.98, 24.578], [8.733, 4.322, 18.218], [7.979, 3.125, 22.569], [7.976, 5.653, 22.767], [0.138, 4.548, 17.424], [4.421, 9.986, 19.913], [4.471, 1.88, 24.151], [4.476, 7.126, 24.157], [9.724, 5.978, 24.583], [9.724, 4.54, 23.055], [0.561, 9.241, 18.32], [0.975, 7.125, 24.161], [7.54, 7.274, 16.376], [6.226, 8.422, 24.531], [0.901, 0.76, 19.78], [4.474, 8.379, 22.575], [6.22, 0.734, 24.579], [0.996, 5.903, 20.452], [7.453, 2.105, 15.354], [4.475, 3.188, 14.499], [4.072, 8.545, 12.484], [2.791, 3.446, 15.467], [6.036, 8.432, 12.921], [1.28, 1.05, 17.665], [7.921, 2.569, 17.101], [9.348, 9.198, 16.096], [1.738, 10.076, 16.053], [3.73, 9.419, 16.253], [6.88, 4.223, 16.399], [1.495, 5.634, 18.511], [0.923, 3.137, 18.757], [9.051, 6.842, 15.049], [5.722, 1.169, 19.882], [4.9, 6.71, 16.907], [10.047, 6.489, 16.888], [4.531, 5.02, 18.92], [3.686, 10.37, 14.439], [2.655, 7.902, 17.038], [6.505, 3.846, 14.303], [4.648, 8.155, 19.203], [1.883, 1.981, 14.483], [3.35, 1.404, 12.428], [5.588, 9.558, 16.321], [6.636, 5.705, 17.887]]}, "run_times": ["melt and quench of 2 cells with the learned potential PET-MAD, 64 runs (170 atoms): 2,594 to 6,460 s each on 4 vCPUs (AMD EPYC, Intel Xeon).", "r²SCAN relaxation, 128 runs (170 atoms): 470 to 13,228 s each on 16 vCPUs (AMD EPYC, Intel Xeon).", "HSE06 single point, 4 runs (170 atoms): 803 to 1,091 s each on 16 vCPUs (AMD EPYC)."]}